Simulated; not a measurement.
{"formula": "YTiGe", "space_group": "I4/mmm", "property": "orbital make-up of the electronic states", "method": {"name": "r²SCAN, with Löwdin's projections of the states", "program": "our DFT code", "known_error": "In our tests on 61 crystals, our DFT code and VASP agreed within 0.05 eV on a centre and 1 point on a share nine times in ten, but another choice of orbitals often changes a share by 10 to 60% of itself, and typically moves a centre by 0.1 eV, or by 0.3 for an early metal's d and 0.7 for a metal's p."}, "notes": ["Our DFT code projects the states on free atoms' orbitals, made orthogonal by Löwdin's method, and our own script averages over energy, so counts and shares are approximate.", "A shell's centre is the mean energy of the middle 80% of its filled states, over all its element's atoms, and its marks are the means around their 10% and 90% points. Its count includes its share of the bonds, so a formally empty shell has one too.", "Energies are from the Fermi level, and states are counted down to −17 eV. A shell may have gaps between its marks, so its centre is a mean and needn't be a level. Weight in a distant band can pull a mark far out, and the centre too.", "Densities of states are of both spins, and are converged to about 5%, except beside narrow peaks and in dips. Those at the Fermi level are averaged over about 0.1 eV, so beside a steep edge they take in its tail.", "The rest of the states lies in shells that aren't named, such as most elements' outer s, or in no orbital, as between the atoms. Most metals' empty p shells aren't projected on, so their neighbours' counts and shares take in part of that weight.", "The d shell of Y is wide enough to take in part of the neighbours' states, so its weight in the filled states and at the Fermi level can be too high.", "The remaining notes are on the crystal's structure and ground state.", "r²SCAN can give a metal moments that are too large, or that the real one lacks, and can choose the wrong order."], "values": {"filled_shells": {"Y 4d": {"electrons_per_atom": 2.1, "centre_eV": -1.82, "lower_mark_eV": -6.2, "upper_mark_eV": -0.4}, "Ti 3d": {"electrons_per_atom": 2.8, "centre_eV": -1.47, "lower_mark_eV": -3.6, "upper_mark_eV": -0.4}, "Ge 4s": {"electrons_per_atom": 1.4, "centre_eV": -8.61, "lower_mark_eV": -9.3, "upper_mark_eV": -6.8}, "Ge 4p": {"electrons_per_atom": 3.3, "centre_eV": -2.38, "lower_mark_eV": -3.9, "upper_mark_eV": -1.1}}, "states_at_the_fermi_level_per_eV_per_atom": 0.45, "mean_states_per_eV_per_atom_in_ranges_from_the_fermi_level": {"−1.5 to 0 eV": 0.72, "−0.3 to 0 eV": 0.49, "0 to 0.3 eV": 0.37, "0 to 1.5 eV": 0.74}, "shares_at_the_fermi_level_percent": {"Ti 3d": 52, "Y 4d": 33, "Ge 4p": 6, "the rest": 9}, "states_at_the_fermi_level_per_eV_per_atom_of_its_element": {"Y 4d": 0.44, "Ti 3d": 0.69, "Ge 4s": 0.004, "Ge 4p": 0.083}}, "structure": {"cell": {"a": 4.057, "c": 15.437}, "sites": [["Y", "4e", 0, 0, 0.1745], ["Ti", "4c", 0, 0.5, 0], ["Ge", "4e", 0, 0, 0.378]], "relaxed_in": "r²SCAN", "starting_structure": "a calculated one from the Materials Project"}, "ground_state": {"method": "r²SCAN", "program": "our DFT code", "energy_above_hull_meV_per_atom": 0, "magnetic_order": "ferromagnetic"}, "notes_on_the_results": {"notes": ["Within 1.5 eV of the Fermi level the density of states, per eV and atom and averaged over about 0.1 eV, is highest (1.10) at +0.70 eV. Within 1.5 eV of the Fermi level it is lowest (0.35) at +0.20 eV."]}, "run_times": {"this_property": ["Our DFT code, r²SCAN single point with density of states (6 atoms, 9×9×9 k-mesh, 17×17×17 k-mesh for the density of states, spin-polarised): 30 s on 16 vCPUs (AMD EPYC)."]}}